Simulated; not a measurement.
{"formula": "BaCuAs2", "space_group": "Fmm2", "property": "orbital make-up of the electronic states", "method": {"name": "r²SCAN, with Löwdin's projections of the states", "program": "our DFT code", "known_error": "In our tests on 61 crystals, our DFT code and VASP agreed within 0.05 eV on a centre and 1 point on a share nine times in ten, but another choice of orbitals often changes a share by 10 to 60% of itself, and typically moves a centre by 0.1 eV, or by 0.3 for an early metal's d and 0.7 for a metal's p."}, "notes": ["Our DFT code projects the states on free atoms' orbitals, made orthogonal by Löwdin's method, and our own script averages over energy, so counts and shares are approximate.", "A shell's centre is the mean energy of the middle 80% of its filled states, over all its element's atoms, and its marks are the means around their 10% and 90% points. Its count includes its share of the bonds, so a formally empty shell has one too.", "Energies are from the Fermi level, and states are counted down to −12 eV, or −17 for Ba 5p, As 4s and As 4p. A shell may have gaps between its marks, so its centre is a mean and needn't be a level. Weight in a distant band can pull a mark far out, and the centre too.", "Densities of states are of both spins, and are converged to about 5%, except beside narrow peaks and in dips. Those at the Fermi level are averaged over about 0.1 eV, so beside a steep edge they take in its tail.", "The rest of the states lies in shells that aren't named, such as most elements' outer s, or in no orbital, as between the atoms. Most metals' empty p shells aren't projected on, so their neighbours' counts and shares take in part of that weight.", "The empty d shell of Ba is projected on for the shares, and not for the counts.", "The d shell of Ba is wide enough to take in part of the neighbours' states, so its weight at the Fermi level can be too high.", "These states are calculated without spin–orbit coupling, which would split Ba 5p."], "values": {"filled_shells": {"Ba 5p": {"electrons_per_atom": 6.0, "centre_eV": -13.38, "lower_mark_eV": -13.8, "upper_mark_eV": -12.3}, "Cu 3d": {"electrons_per_atom": 9.7, "centre_eV": -3.03, "lower_mark_eV": -4.1, "upper_mark_eV": -1.7}, "As 4s": {"electrons_per_atom": 1.8, "centre_eV": -10.53, "lower_mark_eV": -12.6, "upper_mark_eV": -6.0}, "As 4p": {"electrons_per_atom": 4.1, "centre_eV": -2.57, "lower_mark_eV": -5.7, "upper_mark_eV": -0.5}}, "states_at_the_fermi_level_per_eV_per_atom": 0.68, "mean_states_per_eV_per_atom_in_ranges_from_the_fermi_level": {"−1.5 to 0 eV": 0.62, "−0.3 to 0 eV": 0.64, "0 to 0.3 eV": 0.57, "0 to 1.5 eV": 0.22}, "shares_at_the_fermi_level_percent": {"As 4p": 59, "Ba 5d": 19, "Cu 3d": 15, "As 4s": 2, "the rest": 5}, "states_at_the_fermi_level_per_eV_per_atom_of_its_element": {"Ba 5d": 0.52, "Cu 3d": 0.41, "As 4s": 0.022, "As 4p": 0.81}}, "structure": {"cell": {"a": 5.97, "b": 22.738, "c": 5.742}, "sites": [["Ba", "8c", 0, 0.1207, 0], ["Cu", "8b", 0.25, 0.25, 0.249], ["As", "8c", 0, 0.1928, 0.4988], ["As", "8d", 0.2041, 0, 0.2883]], "relaxed_in": "r²SCAN", "starting_structure": "a calculated one from the Alexandria database"}, "ground_state": {"method": "r²SCAN", "program": "our DFT code", "energy_above_hull_meV_per_atom": 62, "magnetic_order": "none"}, "notes_on_the_results": {"notes": ["Within 1.5 eV of the Fermi level the density of states, per eV and atom and averaged over about 0.1 eV, is highest (0.76) at −0.75 eV. Within 1.5 eV of the Fermi level it is lowest (0.085) at +1.15 eV.", "The remaining notes are on the crystal's structure and ground state.", "Another structure of this formula, one from Alexandria in space group Cmcm, lies 41 meV per atom below the crystal."]}, "run_times": {"this_property": ["Our DFT code, r²SCAN single point with density of states, 2 runs (8 atoms, 9×9×9 k-mesh, 16×16×16 k-mesh for the density of states): 58 to 90 s each on 16 vCPUs (AMD EPYC).", "Of these, the runs added for the analysis of the shells (methods run: r²SCAN) used 24 vCPU-minutes.", "Of these, the runs added for the analysis of the Fermi level (methods run: r²SCAN) used 15 vCPU-minutes.", "A calculation may also rest on runs that weren't added for it."]}}